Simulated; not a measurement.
{"formula": "MnSn5Se6", "space_group": "C2/m", "property": "magnetic ordering temperature, exchange couplings and magnons", "method": {"name": "r²SCAN+rVV10 fit to collinear orders' energies, with a classical Monte Carlo", "program": "The DFT code and UppASD 6.0.2", "known_error": "On insulators in our tests, it came within a quarter of the measured ordering temperature for 8 of 17, and was mostly too high."}, "notes": ["The couplings are from the energies of collinear orders, with the relaxed crystal held. 10 runs were made, in cells of up to 24 atoms. The k-meshes have 30 to 36 points.", "They are fitted to E = −Σ J e·e over pairs of unit vectors, so a positive J favours parallel spins. There are 5 couplings, out to 9.3 Å, which take in those of longer bonds. They have as many terms as there are energies, so nothing tests the fit.", "The Curie–Weiss temperature is much rougher than an ordering temperature, and can have the wrong sign where couplings compete.", "A coupling's neighbours are the number of such pairs that an atom of its first site has, on average.", "With the same couplings, quantum spins S would have mean-field and Curie–Weiss temperatures (S + 1)/S times as large as these classical ones.", "For Cr, Mn, Fe and Ni, r²SCAN's couplings are about 1.2 to 2.2 times too strong (judging by Alaei et al., arXiv:2504.15764). Classical spins order too low, which partly hides that in the temperature.", "The values leave out spin–orbit coupling.", "The remaining notes are on the crystal's structure and ground state.", "r²SCAN+rVV10 can choose the wrong magnetic order, or give one to a crystal that really has none."], "caution": "Some of these results are doubtful; see the notes after them.", "structure": {"cell": {"a": 7.26, "b": 12.461, "c": 7.258, "beta": 109.3}, "sites": [["Mn", "2a", 0, 0, 0], ["Sn", "2d", 0, 0.5, 0.5], ["Sn", "4g", 0, 0.3294, 0], ["Sn", "4h", 0, 0.1628, 0.5], ["Se", "4i", 0.2331, 0, 0.7523], ["Se", "8j", 0.2316, 0.1549, 0.2314]], "relaxed_in": "r²SCAN+rVV10", "starting_structure": "a calculated one from the Alexandria database"}, "values": {"neel_temperature_K": null, "mean_field_temperature_K": 21, "curie_weiss_temperature_K": -36, "model_keeps_the_order": true, "magnon_bandwidth_meV": 2.9, "mean_spins_with_what_they_induce_μB": {"Mn": 5.0}, "chief_couplings": [{"pair": "Mn–Mn", "distance_Å": 7.21, "neighbours": 4, "spins": "parallel", "J_meV": -0.37}, {"pair": "Mn–Mn", "distance_Å": 7.26, "neighbours": 2, "spins": "opposed", "J_meV": -0.56}, {"pair": "Mn–Mn", "distance_Å": 7.26, "neighbours": 2, "spins": "parallel", "J_meV": -0.24}, {"pair": "Mn–Mn", "distance_Å": 8.4, "neighbours": 2, "spins": "opposed", "J_meV": -1.84}, {"pair": "Mn–Mn", "distance_Å": 9.34, "neighbours": 4, "spins": "opposed", "J_meV": -0.62}]}, "ground_state": {"method": "r²SCAN+rVV10", "program": "dft", "energy_above_hull_meV_per_atom": 61, "magnetic_order": "antiferromagnetic"}, "notes_on_the_results": {"notes": ["All of one atom's couplings add up to: Mn +5.30 meV. In such a sum each counts as positive where it favours this order. In the model, parallel spins lie 7.3 meV per spin above this order, with the structure held.", "In the model this order is stable against every small turn, so no spiral, canting or other order lies lower.", "In a classical Monte Carlo (UppASD) it orders at 12 K, against 21 K in mean field. In one direction the order has next to no stiffness, so the Monte Carlo's figure depends much on the shape of the sample that was simulated, and isn't given as a value.", "The magnons are from linear spin-wave theory without anisotropy, and long waves travel at 3.2 km/s in the fastest direction and 0.38 in the slowest. But the long waves depend too much on distant couplings for that to be given as a value.", "The remaining notes are on the crystal's structure and ground state.", "Calculated moments can open a gap as narrow as this crystal's in one that is really a metal, as r²SCAN's do in TaSe₂, though a real gap may also be wider."]}, "run_times": {"this_property": ["r²SCAN+rVV10 single point, 10 runs (24 atoms, spin-polarised): from 14 s (32 k-points) to 29 s (36 k-points) on 16 vCPUs (AMD EPYC), summing to 3.2 min.", "UppASD, classical Heisenberg Monte Carlo temperature scan with the model's ground state and spin waves (2 spins and 14 couplings per cell, supercells of some thousands of spins): 14 s on 16 vCPUs (Intel Xeon).", "Together these used 55 vCPU-minutes."]}}